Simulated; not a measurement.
{"formula": "Na2S·5H2O", "space_group": "Cmcm", "property": "lattice thermal conductivity", "of": {"temperature_K": 300}, "method": {"name": "the phonons' Boltzmann equation with three-phonon, four-phonon and isotope scattering, and wave-like tunnelling between branches, on forces from r²SCAN+rVV10", "program": "The DFT code, phono3py 4.13 and FourPhonon 1.3, with our own scripts for the force constants", "known_error": "In our tests near 300 K, some in PBEsol, crystals that were too anharmonic for this method or had imaginary modes came out at 0.3 to 4 times the measured value."}, "notes": ["An element's sites are numbered in the order in which the structure lists them.", "Wavevectors q are in the reciprocal axes of the conventional cell. After ≡ comes the shortest equivalent one.", "The remaining notes are on the crystal's structure and ground state.", "The gap in r²SCAN+rVV10 is typically 20 to 30% too narrow, by our tests."], "caution": "Some of these results are doubtful; see the notes after them.", "values": {"conductivity_W_per_m_K": null}, "structure": {"cell": {"a": 6.375, "b": 12.357, "c": 8.562}, "sites": [["Na", "4a", 0, 0, 0], ["Na", "4c", 0, 0.4546, 0.25], ["O", "4c", 0, 0.0919, 0.25], ["O", "16h", 0.2404, 0.3774, 0.074], ["H", "8g", 0.1237, 0.1386, 0.25], ["H", "16h", 0.1725, 0.3512, 0.5218], ["H", "16h", 0.1863, 0.1848, 0.6206], ["S", "4c", 0, 0.6867, 0.25]], "relaxed_in": "r²SCAN+rVV10", "starting_structure": "a measured one from the Crystallography Open Database"}, "ground_state": {"method": "r²SCAN+rVV10", "program": "dft", "energy_above_hull_meV_per_atom": 0, "magnetic_order": "none"}, "notes_on_the_results": {"notes": ["The conductivity isn't settled, since the calculation gives its phonons a mean width of 17.1% of their frequencies, counting none as over 100%, which is too wide for the method, whose limit is 8%. That width may be the method's error, since the crystal has stiff bonds, with phonons up to 3599 cm⁻¹, and where such bonds swing, as in a molecular ion, this method can overstate four-phonon scattering. Without four-phonon scattering, whose calculated rates are unsure once they are so high, the mean width would be 3.8%. The fitted force constants give no imaginary phonon.", "Much of the heat would pass by tunnelling between modes, which this method overestimates in a crystal of weakly bound layers, chains or molecules. The solution itself came to 2.11 W/(m K), as a mean over directions. That and the figures below may be far off, and count as no values. In our tests, crystals that were too anharmonic mostly came out at 0.4 to 0.9 times their measured conductivities, but CuI at 4 times. The force constants were fitted to the forces in 40 randomly displaced supercells, with Born charges found by perturbation theory with r²SCAN.", "By direction, the solution came to 2.21 W/(m K) along a, 1.76 along b and 2.35 along c. The lowest isn't settled, since much of it is tunnelling between modes, which this method overestimates across weakly bound layers or chains.", "The heat capacity is 2.42 MJ/(m³ K). In displacements as large as classical thermal motion's, the cubic forces are 22% of the harmonic ones. The strongest bonds set that figure, which says little of a loosely held atom. Over all the modes, most of which carry little heat, the phonons' widths are on average 17.1% of their frequencies, and would be 3.8% without four-phonon scattering. Four-phonon collisions make 26% of the scattering of those that carry the heat.", "Half of the heat is carried by phonons below 58 cm⁻¹, and nine tenths below 158, in a spectrum that reaches 3599 and whose widest gap runs from 1689 to 3291. Half is carried by free paths of over 8.0 nm, in modes that hold 0.72% of the heat capacity. Half is carried by phonons that are faster than 2.6 km/s, and half by those that live longer than 2.8 ps. These medians follow whichever modes still carry the heat, so more scattering can raise them.", "By frequency, in steps of 25 cm⁻¹ from zero, the shares of the heat are 11, 32, 25, 12, 6, 3, 3, 2 and 2%, with 3% above 225. By branch, counted from the lowest at each wavevector, the first 6 carry 20, 23, 27, 3, 3 and 2%, and the other 102 together 21%.", "These are the 8 modes with the largest shares of the heat on this mesh of 150 wavevectors, each with its number of equivalent wavevectors, its frequency, speed and lifetime, and their joint share: branch 3 at q = (0, 0, 1/5), ×2, 47 cm⁻¹, 5.8 km/s, 7.0 ps, 5.6%; branch 3 at q = (0, 1/3, 0), ×2, 46 cm⁻¹, 4.9 km/s, 6.8 ps, 5.0%; branch 3 at q = (0, 1/3, 1/5), ×4, 61 cm⁻¹, 4.8 km/s, 3.8 ps, 4.4%; branch 1 at q = (0, 0, 1/5), ×2, 23 cm⁻¹, 2.9 km/s, 19 ps, 3.8%; branch 2 at q = (0, 1/3, 0), ×2, 23 cm⁻¹, 2.5 km/s, 16 ps, 2.9%; branch 2 at q = (0, 1/3, 1/5), ×4, 38 cm⁻¹, 3.1 km/s, 5.9 ps, 2.8%; branch 2 at q = (0, 0, 1/5), ×2, 23 cm⁻¹, 3.0 km/s, 13 ps, 2.7%; branch 3 at q = (1/5, 0, 0), ×2, 58 cm⁻¹, 5.2 km/s, 2.8 ps, 2.7%. The modes nearest Γ also stand for the longer waves that the mesh misses, so their shares, and those of the lowest frequencies, depend on the mesh. The four-phonon rates are sampled at random, so the lifetime and share of a mode that is scattered mostly that way can be far off.", "It would be 23% higher without four-phonon scattering, the same with one isotope of each element, and the same by relaxation times, which treat every collision as resisting the flow. Tunnelling between modes gives 53% of it, or 1.1 W/(m K), which is left out of the shares of the heat above. Our own correction for the longest sound waves, which phono3py's mesh samples poorly, gives 9% of the conductivity. In grains of 100 nm, whose walls scatter every phonon, it is 1.97 W/(m K), or 93% as much. That includes 1.1 W/(m K) of tunnelling, which was calculated again with the walls' scattering added to the modes' widths. Of the heat in those grains, tunnelling aside, half is carried below 60 cm⁻¹ and nine tenths below 165, and the lowest three branches carry 67%. Tunnelling isn't calculated again for the mean values without four-phonon scattering and with one isotope of each element, but is held at 1.1 W/(m K).", "By the fitted force constants, the lowest optical mode at Γ is 87 cm⁻¹, with 60% of its kinetic energy on O (60% on O2) and 35% on Na (35% on Na1); and the lowest mode of the waves that double the cell, at the zone-boundary point q = (1, 0, 0) ≡ (0, 1, 0), is 50 cm⁻¹, moving the atoms mostly along a, with 55% of its kinetic energy on O (42% on O2 and 14% on O1) and 38% on Na (21% on Na1 and 17% on Na2). A mode can be low because its atoms are heavy, so these shares needn't show which atom is held most loosely.", "At 300 K its phonons are strongly damped. Heat then also shifts their frequencies, which is left out, and can change the value by a third or more. The widths and the four-phonon share may be too high, and the conductivity too low, since the crystal has stiff bonds, with phonons up to 3599 cm⁻¹, and where such bonds swing, as in a molecular ion, this method can overstate four-phonon scattering. Hydrogen's zero-point motion is large, and its effect on the force constants is left out. In our test, r²SCAN gave LiH 1.5 times its measured conductivity, and NaH 3 times a pressed pellet's.", "A separate calculation of its harmonic spectrum, by frozen waves, found no imaginary mode at its own wavevectors."]}, "run_times": {"this_property": ["Drawing of randomly displaced supercells: 3 s on 4 vCPUs (AMD EPYC).", "r²SCAN+rVV10 single point, 44 runs: from 7 s (144 atoms, 2 k-points) to 16 s (180 atoms, 4 k-points) on 16 vCPUs (AMD EPYC), summing to 7.9 min.", "r²SCAN DFPT permittivity and Born charges with their ground state (36 atoms, 36 k-points, further k-points of its own for the field's response): 20 s on 16 vCPUs (AMD EPYC).", "phono3py and FourPhonon, phonon Boltzmann transport with three-phonon scattering and randomly sampled four-phonon processes, after a fit of force constants to given forces (36 atoms, 150 three-phonon q-points): 9.2 min on 16 vCPUs (AMD EPYC).", "Together these used 4.7 vCPU-hours."]}}